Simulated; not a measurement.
{"formula": "FeNb3Se8S2", "space_group": "Pm", "property": "Bader charges", "method": {"name": "r²SCAN+rVV10, with Bader's analysis of the density", "program": "our DFT code", "known_error": "In our tests on over 100 crystals, our DFT code's and VASP's mean charges of an element differed by 0.01 e in the median, and by about 0.3 e at most, in perchlorates, where our DFT code's match a calculation with all the electrons."}, "notes": ["Sites are numbered by element in the order of the structure's list, and are given only where an element's atoms differ by 0.05 e or more.", "A Bader charge is not an oxidation state: in a salt it's usually smaller, and in an alloy it also counts how the atoms share the space.", "Our own script averages the atoms' charges, and gives any maximum of the density on a bond between two like atoms of a non-metal or metalloid to those atoms.", "Electrons between the atoms, as in an electride, count as an atom's unless the density has a maximum there.", "The remaining notes are on the crystal's structure and ground state.", "Without a U, r²SCAN+rVV10 can turn an insulating sulfide or selenide with moments into a metal, as r²SCAN did GaV₄S₈ in our tests, though most such metals had no gap in HSE06 either.", "r²SCAN+rVV10 can give a metal moments that are too large, or that the real one lacks, and can choose the wrong order."], "caution": "The crystal's structure or ground state is in some doubt; see the notes after the results.", "values": {"mean_charges_e": {"Fe": 0.94, "Nb": 1.68, "Se": -0.52, "S": -0.89}, "charges_of_unlike_sites_e": {"Nb1": 1.65, "Nb2": 1.74, "Nb3": 1.66, "Se1": -0.73, "Se2": -0.78, "Se3": -0.28, "Se4": -0.35, "Se5": -0.81, "Se6": -0.34, "Se7": -0.28, "Se8": -0.64, "S1": -0.92, "S2": -0.86}, "mean_basin_volumes_Å3": {"Fe": 10.7, "Nb": 12.8, "Se": 25.1, "S": 24.3}}, "structure": {"cell": {"a": 9.08, "b": 3.492, "c": 10.429, "beta": 115.46}, "sites": [["Fe", "1a", 0, 0, 0], ["Nb", "1a", 0.2799, 0, 0.5522], ["Nb", "1b", 0.0958, 0.5, 0.8281], ["Nb", "1b", 0.8216, 0.5, 0.2741], ["Se", "1a", 0.0405, 0, 0.2777], ["Se", "1a", 0.3168, 0, 0.8275], ["Se", "1a", 0.5823, 0, 0.1522], ["Se", "1a", 0.7106, 0, 0.4031], ["Se", "1b", 0.0609, 0.5, 0.5475], ["Se", "1b", 0.3876, 0.5, 0.4222], ["Se", "1b", 0.5228, 0.5, 0.673], ["Se", "1b", 0.7883, 0.5, 1.001], ["S", "1a", 0.8898, 0, 0.7491], ["S", "1b", 0.1962, 0.5, 0.0742]], "relaxed_in": "r²SCAN+rVV10", "starting_structure": "a calculated one from the Materials Project"}, "ground_state": {"method": "r²SCAN+rVV10", "program": "our DFT code", "energy_above_hull_meV_per_atom": 27, "magnetic_order": "antiferromagnetic", "kind_of_order_is_decided_in_this_method": false}, "notes_on_the_results": {"notes": ["The remaining notes are on the crystal's structure and ground state.", "The magnetic order is undecided, since the lowest states are too close to rank with confidence."]}, "run_times": {"this_property": ["Our DFT code, r²SCAN+rVV10 single point with Bader charges (28 atoms, 140 k-points, spin-polarised): 4.1 min on 16 vCPUs (AMD EPYC)."]}}